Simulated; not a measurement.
{"formula": "Cd2OS", "space_group": "Cm", "property": "surface energy and band edges", "of": {"face": "(3 0 -1)", "terminations": ["Cd, with CdO2S2 at 0.28 Å beneath it as cut", "2 Cd, with CdO2S2 at 0.20 Å beneath it as cut"]}, "method": {"name": "r²SCAN on a slab, with HSE06 for the band edges that are marked so", "program": "dft", "known_error": "In our tests on ten faces, ionisation energies were on average 0.4 eV off in HSE06 and 0.8 in r²SCAN, and up to 1.1 and 1.7 too low (MgO), and seven faces' affinities 0.3 and 0.4 eV off on average, and up to 0.9 and 1.2; the surface energy is untested."}, "notes": ["The band edges are the crystal's own, and leave out the face's states in the gap, which either side may hold.", "The cut breaks 4.9 Cd–O (2.18 to 2.22 Å) and 4.9 Cd–S (2.52 to 2.55 Å) bonds per nm², for the two new faces together.", "The slab's two sides differ, so its energy and stress are their means, and any pair of numbers is in the order of the terminations.", "The slab is bare and stoichiometric. A learned potential (PET-OMat) chose its cut and starting positions, from which r²SCAN relaxed it, with its middle held. A reconstruction may have been missed.", "The remaining notes are on the crystal's structure and ground state.", "The gap of an oxide of Zn, Cd, In or tetravalent Sn in r²SCAN is often half the real one."], "caution": "The crystal's structure or ground state is in some doubt; see the notes after the results.", "structure": {"cell": {"a": 12.881, "b": 3.899, "c": 6.564, "beta": 102.65}, "sites": [["Cd", "2a", 0, 0, 0], ["Cd", "2a", 0.2127, 0, 0.697], ["Cd", "2a", 0.4479, 0, 0.4121], ["Cd", "2a", 0.7349, 0, 0.1439], ["O", "2a", 0.1714, 0, 0.003], ["O", "2a", 0.9079, 0, 0.2484], ["S", "2a", 0.4148, 0, 0.7768], ["S", "2a", 0.6493, 0, 0.4601]], "relaxed_in": "r²SCAN", "starting_structure": "a calculated one from the Alexandria database", "slab": {"atoms": 72, "thickness_A": 17.6, "surface_cell": {"a": 3.9, "b": 21.04, "gamma": 90.0}}}, "values": {"mean_surface_energy_J_per_m2": 0.64, "ionisation_energy_eV": [5.87, 5.83], "electron_affinity_eV": [5.31, 5.28], "ionisation_energy_hse06_eV": [6.26, 6.22], "electron_affinity_hse06_eV": [5.07, 5.04], "filled_surface_states_above_valence_top_eV": 0.24, "mean_tensile_surface_stress_averaged_over_directions_N_per_m": 0.0, "outer_atoms_move_out_from_slab_middle_A": [{"Cd": -0.37}, {"Cd": -0.36}]}, "ground_state": {"method": "r²SCAN", "program": "dft", "energy_above_hull_meV_per_atom": 82, "magnetic_order": "none"}, "notes_on_the_results": {"notes": ["Another cut of this face gives 0.64 J/m², as the mean of its two sides.", "The remaining notes are on the crystal's structure and ground state.", "Another structure of this formula, one from Alexandria in space group I-42d, lies 10 meV per atom below the crystal."]}, "run_times": {"this_property": ["The learned potential PET-OMat, first guess at the structure, which DFT may not use (8 atoms): 9 s on 4 vCPUs (AMD EPYC).", "The learned potential PET-OMat, screening and relaxations of candidate slabs, 5 runs (at most 128 atoms): from 33 s (1 face) to 3.4 min (14 faces) on 16 vCPUs (AMD EPYC), summing to 7.4 min.", "r²SCAN relaxation in a fixed cell, 7 runs (cell with vacuum): from 52 s (48 atoms, 8 k-points, 5 steps) to 3.6 min (72 atoms, 20 k-points, 7 steps) on 16 vCPUs, summing to 11 min.", "r²SCAN single point, 30 runs: from 9 s (8 atoms, 288 k-points) to 7.7 min (80 atoms, 45 k-points, cell with vacuum) on 16 vCPUs, summing to 53 min.", "r²SCAN single point, 3 runs (8 atoms): from 26 s (270 k-points) to 47 s (250 k-points) on 4 vCPUs (Intel Xeon), summing to 1.8 min.", "r²SCAN single point with band energies, 3 runs (72 atoms, cell with vacuum): from 4.0 min (16 k-points, bands at 15 k-points) to 8.4 min (42 k-points, bands at 15 k-points) on 16 vCPUs (Intel Xeon), summing to 17 min.", "r²SCAN single point with band energies, 2 runs (8 atoms, bands at 1 k-point): 13 s (96 k-points) and 15 s (128 k-points) on 4 vCPUs (Intel Xeon).", "HSE06 single point, 4 runs: from 21 s (8 atoms, 96 k-points) to 7.2 min (48 atoms, 6 k-points, cell with vacuum) on 16 vCPUs, summing to 12 min.", "Together these used 27 vCPU-hours.", "These runs were for 8 cuts of its faces together."]}}